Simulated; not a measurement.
{"formula": "La2Ni2Zn", "space_group": "Immm", "property": "Raman spectrum", "method": {"name": "harmonic modes at Γ, from force constants by perturbation theory in r²SCAN", "program": "The DFT code, with our own scripts for the modes and their symmetries", "known_error": "In our tests on 8 metals, half of 23 measured Raman lines were met within 2.1%, but three were 13 to 15% off."}, "notes": ["The lines' areas aren't calculated.", "The k-points can move a metal's low modes far: in our tests a denser mesh raised one by half in one metal, and made a large imaginary one real in another."], "caution": "Some of these results are doubtful; see the notes after them.", "structure": {"cell": {"a": 4.41, "b": 5.48, "c": 8.415}, "sites": [["La", "4i", 0, 0, 0.3033], ["Ni", "4g", 0, 0.2473, 0], ["Zn", "2b", 0, 0.5, 0.5]], "relaxed_in": "r²SCAN", "starting_structure": "a calculated one from the Materials Project"}, "values": {"lines_allowed_by_symmetry": 6, "strongest_line_cm-1": null, "strongest_line_percent_of_area": null, "strongest_line_efficiency_1e-9_per_cm_per_sr": null, "total_efficiency_1e-9_per_cm_per_sr": null, "lines": [{"frequency_cm-1": 84, "symmetry": "Ag", "kinetic_energy_and_motion": "La 57%, Ni 43%"}, {"frequency_cm-1": 93, "symmetry": "B2g", "kinetic_energy_and_motion": "La 100%"}, {"frequency_cm-1": 109, "symmetry": "B3g", "kinetic_energy_and_motion": "Ni 78%, La 22%"}, {"frequency_cm-1": 122, "symmetry": "B3g", "kinetic_energy_and_motion": "La 78%, Ni 22%"}, {"frequency_cm-1": 125, "symmetry": "B1g", "kinetic_energy_and_motion": "Ni 100%"}, {"frequency_cm-1": 135, "symmetry": "Ag", "kinetic_energy_and_motion": "Ni 57%, La 43%"}], "optical_modes_by_where_symmetry_allows_them": {"Raman": "2Ag + B1g + B2g + 2B3g", "infrared": "2B1u + 2B2u + 2B3u"}}, "ground_state": {"method": "r²SCAN", "program": "dft", "energy_above_hull_meV_per_atom": 3, "magnetic_order": "none"}, "notes_on_the_results": {"notes": ["In r²SCAN the crystal has no gap, so any laser would be in resonance.", "A separate calculation of its harmonic spectrum, by frozen waves, found no imaginary mode at its own wavevectors."]}, "run_times": {"this_property": ["r²SCAN DFPT Γ-point phonons with their ground state (5 atoms, 864 k-points): 4.5 min on 16 vCPUs (AMD EPYC)."]}}